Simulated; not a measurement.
{"formula": "Sc3RuIn", "space_group": "Fmmm", "property": "orbital make-up of the electronic states", "method": {"name": "r²SCAN, with Löwdin's projections of the states", "program": "our DFT code", "known_error": "In our tests on 61 crystals, our DFT code and VASP agreed within 0.05 eV on a centre and 1 point on a share nine times in ten, but another choice of orbitals often changes a share by 10 to 60% of itself, and typically moves a centre by 0.1 eV, or by 0.3 for an early metal's d and 0.7 for a metal's p."}, "notes": ["Our DFT code projects the states on free atoms' orbitals, made orthogonal by Löwdin's method, and our own script averages over energy, so counts and shares are approximate.", "A shell's centre is the mean energy of the middle 80% of its filled states, over all its element's atoms, and its marks are the means around their 10% and 90% points. Its count includes its share of the bonds, so a formally empty shell has one too.", "Energies are from the Fermi level, and states are counted down to −12 eV, or −17 for Sc 3d, In 5s and In 5p. A shell may have gaps between its marks, so its centre is a mean and needn't be a level. Weight in a distant band can pull a mark far out, and the centre too.", "Densities of states are of both spins, and are converged to about 5%, except beside narrow peaks and in dips. Those at the Fermi level are averaged over about 0.1 eV, so beside a steep edge they take in its tail.", "The rest of the states lies in shells that aren't named, such as most elements' outer s, or in no orbital, as between the atoms. Most metals' empty p shells aren't projected on, so their neighbours' counts and shares take in part of that weight.", "The d shell of Sc is wide enough to take in part of the neighbours' states, so its weight in the filled states and at the Fermi level can be too high.", "These states are calculated without spin–orbit coupling, which would split In 5p."], "values": {"filled_shells": {"Sc 3d": {"electrons_per_atom": 1.8, "centre_eV": -1.78, "lower_mark_eV": -3.5, "upper_mark_eV": -0.3}, "Ru 4d": {"electrons_per_atom": 7.6, "centre_eV": -2.32, "lower_mark_eV": -3.2, "upper_mark_eV": -1.2}, "In 5s": {"electrons_per_atom": 1.2, "centre_eV": -5.98, "lower_mark_eV": -7.7, "upper_mark_eV": -2.5}, "In 5p": {"electrons_per_atom": 2.7, "centre_eV": -2.37, "lower_mark_eV": -5.4, "upper_mark_eV": -0.6}}, "states_at_the_fermi_level_per_eV_per_atom": 0.56, "mean_states_per_eV_per_atom_in_ranges_from_the_fermi_level": {"−1.5 to 0 eV": 0.68, "−0.3 to 0 eV": 0.56, "0 to 0.3 eV": 0.71, "0 to 1.5 eV": 0.96}, "shares_at_the_fermi_level_percent": {"Sc 3d": 69, "In 5p": 10, "Ru 4d": 6, "In 5s": 1, "the rest": 13}, "states_at_the_fermi_level_per_eV_per_atom_of_its_element": {"Sc 3d": 0.65, "Ru 4d": 0.18, "In 5s": 0.028, "In 5p": 0.28}}, "structure": {"cell": {"a": 6.188, "b": 8.962, "c": 15.355}, "sites": [["Sc", "8i", 0, 0, 0.2019], ["Sc", "16m", 0, 0.194, 0.3871], ["Ru", "8f", 0.25, 0.25, 0.25], ["In", "8g", 0.2171, 0, 0]], "relaxed_in": "r²SCAN", "starting_structure": "a calculated one from the Alexandria database"}, "ground_state": {"method": "r²SCAN", "program": "our DFT code", "energy_above_hull_meV_per_atom": 88, "magnetic_order": "none"}, "notes_on_the_results": {"notes": ["Within 1.5 eV of the Fermi level the density of states, per eV and atom and averaged over about 0.1 eV, is highest (1.62) at the upper end of that range. Within 1.5 eV of the Fermi level it is lowest (0.53) at −0.05 eV."]}, "run_times": {"this_property": ["Our DFT code, r²SCAN single point with density of states (10 atoms, 8×8×8 k-mesh, 14×14×14 k-mesh for the density of states): 32 s on 16 vCPUs (AMD EPYC)."]}}